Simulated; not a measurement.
{"material": "amorphous Ge₂₁Te₅₁Se₂₈", "nominal_atomic_percent": {"Ge": 21.0, "Se": 28.0, "Te": 51.0}, "how_its_cells_were_made": "A learned potential (a NEP) cooled 6 melts of about 100 atoms (starting temperature 1200 K) at 0.7 K/ps, under 0.3 GPa, and another, PET-MAD, annealed them. VASP, in r²SCAN+rVV10 without spin, then relaxed each glass's atoms and volume at 0 K. The melts were cooled under a load, which was chosen to bring six trial glasses near their measured densities. So fast a quench leaves more disorder than a real glass has, and the composition may really crystallise or unmix.", "cell": "Number 1 of 6. One cell's values scatter about the glass's.", "atoms_in_the_cell": {"Ge": 21, "Se": 28, "Te": 51}, "structure": {"method": "A learned potential's quench, last relaxed in r²SCAN+rVV10 by our DFT code.", "cubic_cell_side_angstrom": 15.104, "positions_angstrom": {"Ge": [[5.45, 5.33, 5.64], [13.22, 3.93, 6.0], [2.17, 6.86, 9.37], [8.22, 3.48, 0.31], [3.52, 14.87, 3.85], [7.89, 10.89, 4.61], [5.76, 1.77, 2.0], [7.25, 7.6, 4.48], [0.54, 13.77, 9.25], [8.31, 10.41, 2.23], [1.21, 10.13, 7.9], [13.8, 10.32, 10.59], [10.79, 12.8, 1.22], [8.62, 7.26, 10.2], [6.58, 10.49, 11.78], [11.12, 6.78, 0.49], [9.05, 4.56, 12.49], [3.73, 4.32, 8.71], [12.66, 0.56, 7.98], [7.9, 12.48, 9.17], [7.24, 13.71, 1.95]], "Se": [[7.93, 12.48, 11.54], [13.66, 13.56, 7.79], [12.96, 13.15, 2.14], [2.26, 5.63, 7.32], [8.76, 8.95, 5.68], [7.34, 5.45, 11.13], [6.74, 0.28, 0.39], [5.54, 11.08, 4.39], [10.48, 10.41, 1.25], [1.47, 9.02, 5.82], [8.5, 2.39, 13.3], [6.99, 11.73, 0.74], [7.58, 5.25, 4.53], [5.85, 4.09, 7.64], [0.12, 12.11, 11.16], [9.45, 14.06, 2.77], [3.45, 1.3, 2.04], [5.92, 3.81, 0.82], [2.11, 13.09, 3.22], [7.46, 8.16, 2.15], [2.71, 9.15, 9.44], [1.9, 12.36, 7.64], [12.48, 5.24, 14.26], [13.95, 9.85, 8.28], [3.89, 5.79, 10.59], [11.03, 3.08, 5.56], [5.17, 7.7, 5.65], [3.8, 4.22, 4.35]], "Te": [[3.93, 5.79, 2.37], [2.8, 9.69, 1.96], [12.64, 13.29, 12.75], [9.42, 12.71, 5.73], [14.22, 2.68, 8.06], [11.26, 10.67, 11.34], [10.94, 7.82, 11.43], [10.68, 5.32, 2.76], [11.84, 7.18, 8.15], [9.91, 2.76, 2.1], [0.28, 0.87, 4.13], [10.08, 11.55, 8.16], [7.2, 1.24, 10.69], [3.31, 8.86, 12.92], [13.48, 4.21, 1.35], [0.16, 0.37, 14.87], [1.21, 6.38, 14.71], [12.78, 9.71, 3.8], [14.51, 8.24, 12.08], [11.49, 0.59, 5.63], [10.3, 13.96, 14.08], [6.65, 8.96, 9.63], [3.23, 12.47, 1.0], [6.0, 13.91, 4.36], [13.19, 0.57, 1.59], [14.83, 6.31, 10.16], [6.88, 1.59, 4.28], [5.0, 8.7, 15.06], [10.94, 0.55, 9.93], [11.36, 4.38, 11.34], [13.74, 8.65, 1.33], [4.77, 14.0, 7.88], [10.09, 3.14, 9.2], [4.16, 11.37, 12.17], [7.54, 8.91, 13.56], [7.39, 14.97, 8.2], [9.27, 6.13, 7.91], [2.41, 0.78, 5.96], [0.48, 10.55, 0.64], [0.49, 4.34, 12.53], [13.77, 0.72, 12.58], [0.94, 3.66, 0.17], [8.67, 5.96, 14.7], [12.96, 6.52, 5.73], [1.42, 7.03, 2.5], [2.58, 2.04, 9.39], [5.17, 15.03, 11.91], [3.31, 2.01, 12.01], [15.04, 3.61, 4.09], [5.84, 11.36, 8.03], [15.08, 10.76, 4.66]]}}, "density": {"method": "The volume that VASP's r²SCAN+rVV10 gave after the learned potential's quench.", "known_error": "It was about 4% under the measured density in 32 chalcogenide glasses and films.", "g_per_cm3": 4.94}, "thermal_conductivity": {"method": "Calculated by the harmonic theory of Allen and Feldman, in r²SCAN+rVV10 without spin, by our plane-wave PAW DFT code. That relaxed the cell's atoms again at its volume, to 0.003 eV/Å, and found its force constants by perturbation theory, at 300 eV and Γ. They were interpolated to 4×4×4 wavevectors, with the long-ranged forces of the Born charges. A mode's diffusivity sums its couplings to the others by the heat flux, and we gave that sum's delta function a Gaussian's standard deviation of 0.31 meV, which is four spacings of the lower half of the modes. The modes have Bose–Einstein statistics, and the structure is frozen at every temperature. Anharmonicity, the long free paths of sound waves, any electrons' heat and a film's interfaces are left out.", "known_error": "It usually reads low, and it failed its check on changes. For about 35 chalcogenide glasses and films at room temperature, it gave a median of about 0.75 of the measured value, and 0.6 to 1.15 for eight in ten. Most bulk selenides read about 0.7, as did Ge₂Sb₂Te₅, the best-measured film, while one laboratory's films and two Te-rich glasses mostly read high. It followed the changes among bulk Ge–Ga–Se glasses, but among like tellurides it did worse than assuming none. Other temperatures are unchecked, and many such glasses soften or crystallise below 600 K.", "at_300_k_w_per_m_k": 0.118, "along_x_y_and_z_at_300_k_w_per_m_k": [0.112, 0.128, 0.114], "by_temperature_w_per_m_k": {"100 K": 0.111, "150 K": 0.115, "200 K": 0.117, "250 K": 0.118, "300 K": 0.118, "400 K": 0.118, "500 K": 0.119, "600 K": 0.119}}, "dielectric_response": {"method": "Perturbation theory in r²SCAN+rVV10 by our DFT code, on one shifted k-point, with the ions' part from the harmonic modes at Γ. One soft mode can dominate that part in a cell.", "known_error": "These weren't checked against measurements, and defect levels in a quenched cell's gap can inflate them. In 99 chalcogenide cells the electronic constant was a median 6% above that of a method in VASP, and the static one 9%. In this cell, the program warned that the k-points may be too few for this response.", "electronic_dielectric_constant": 10.7, "static_dielectric_constant": 23.1, "mean_born_charges_e": {"Ge": 2.29, "Se": -1.56, "Te": -0.09}}, "run_times": ["r²SCAN+rVV10 relaxation, perturbation theory with a field and Allen–Feldman sums in our DFT code (100 atoms): 3,472 s on 16 vCPUs (AMD EPYC)."]}